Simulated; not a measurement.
{"formula": "Sr2Ca3Ga2", "space_group": "C2/m", "property": "electric field gradients and quadrupole couplings", "method": {"name": "r²SCAN", "program": "dft", "known_error": "These runs use the DFT code's usual PAW data, as the ground state did."}, "notes": ["The gradients are for atoms at rest. Vzz is the tensor's principal value of largest size. A coupling is the size of eQVzz/h, for the isotope's tabulated quadrupole moment Q (Stone, IAEA, INDC(NDS)-0833, 2021). A site's number counts its element's sites in the structure's order.", "The gradients are those of the magnetic state, whose order, uneven filling of the orbitals or slight distortion can give a site a gradient or an asymmetry that the structure's symmetry forbids. Where it makes a site's atoms differ, the largest is given. An NQR line leaves out the hyperfine field of that order, which would split it."], "caution": "Some of these results are doubtful; see the notes after them.", "structure": {"cell": {"a": 13.603, "b": 4.206, "c": 9.568, "beta": 114.15}, "sites": [["Sr", "4i", 0.3432, 0, 0.1904], ["Ca", "2a", 0, 0, 0], ["Ca", "4i", 0.1286, 0, 0.4336], ["Ga", "4i", 0.3303, 0, 0.7812]], "relaxed_in": "r²SCAN", "starting_structure": "a calculated one from the Alexandria database"}, "values": {"sites": {"Sr": {"Vzz_1e21_V_per_m2": 2.93, "asymmetry": 0.54, "isotope": "87Sr", "quadrupole_coupling_size_MHz": 21.6, "highest_NQR_line_MHz": 3.52}, "Ca1": {"Vzz_1e21_V_per_m2": 3.92, "asymmetry": 0.62, "isotope": "43Ca", "quadrupole_coupling_size_MHz": 3.86, "highest_NQR_line_MHz": 0.795}, "Ca2": {"Vzz_1e21_V_per_m2": -1.54, "asymmetry": 0.3, "isotope": "43Ca", "quadrupole_coupling_size_MHz": 1.52, "highest_NQR_line_MHz": 0.322}, "Ga": {"Vzz_1e21_V_per_m2": 6.04, "asymmetry": 0.89, "Vzz_axis": "along b", "isotope": "69Ga", "quadrupole_coupling_size_MHz": 25.0, "highest_NQR_line_MHz": 14.1}}}, "ground_state": {"method": "r²SCAN", "program": "dft", "energy_above_hull_meV_per_atom": null, "magnetic_order": "ferrimagnetic"}, "notes_on_the_results": {"notes": ["At Sr, Ca1 and Ca2, a coarser mesh of k-points may change the gradient by up to a quarter, or by 0.04 × 10²¹ V/m² where it is small.", "Where the asymmetry is near 1, Vzz's sign and axis say little.", "The remaining notes are on the crystal's structure and ground state.", "DFT often gives a metal weak moments that the real one lacks, so this one's may not be real.", "We don't give the energy above the hull, which is in doubt."]}, "run_times": {"this_property": ["r²SCAN single point with electric field gradients (7 atoms, 1,701 k-points, spin-polarised): 2.4 min on 16 vCPUs (Intel Xeon).", "r²SCAN single point with electric field gradients on a coarser k-mesh as a check (7 atoms, 735 k-points, spin-polarised): 2.0 min on 16 vCPUs (Intel Xeon).", "Together these used 70 vCPU-minutes."]}}